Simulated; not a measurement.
{"material": "Fm-3m HfO₂(110), distorted by relaxation, on P4₂/mnm MoO₂(100)", "what": "A dielectric film's permittivity, and the inverse capacitance of its ideal interface, calculated in r²SCAN+rVV10", "check_against_measurements": "The interface capacitance from this method failed its check against measurements, so it is only an ideal, abrupt interface's and shouldn't be taken for a real device's. On six measured capacitors it did worse than guessing, being about 60 m²/F too low for two of amorphous Al₂O₃, for which sapphire stood in, and from 7 too low to 9 too high for the others. The permittivities were far better than guessing, but also missed the bars that were set beforehand: the static one through a few crystals with soft modes, and the electronic one narrowly.", "cell": {"method": "Both lattices are from r²SCAN+rVV10 in VASP, and the electrode is strained to fit the film. This is the pair's smallest fit, whose faces needn't be those that would grow. The learned potential PET-MAD, with D3's dispersion, relaxed 32 placings and chose the endings and how the two lie. r²SCAN+rVV10 in our DFT code then relaxed the stack to 0.01 eV/Å, within any symmetry that it nearly had, and with the electrode's last 3 Å held where that potential left it. The DFT runs have no spin. It wasn't searched for unstable modes, and nothing tests whether the two would react.", "film": {"bulk_lattice_lengths_A": [5.038, 5.038, 5.038], "atoms": 108, "thickness_between_outer_atoms_A": 21.0, "plane_at_the_interface_before_relaxing": "3 Hf and 6 O"}, "electrode": {"bulk_lattice_lengths_A": [4.912, 4.912, 2.706], "atoms": 60, "thickness_between_outer_atoms_A": 12.0, "plane_at_the_interface_before_relaxing": "4 O", "strain_in_the_plane": "+2.6% and −1.2%"}, "shortest_distance_across": "1.84 Å, from the electrode's Mo to the film's O"}, "warnings": ["Some of these results are doubtful; see the notes after them."], "definitions": "The permittivity is along the film's normal. For a film of thickness t, 1/C per area is t/(ε ε₀) plus this one interface's inverse capacitance, and a capacitor's other interface adds its own. t counts from where the film would begin if all its atoms had the density of its middle, and each Å by which that plane is moved into the film adds 11.29/ε m²/F. A negative value only means that the film acts thinner than t. The added oxide thickness is the same quantity in Å of SiO₂. The electrode's imperfect screening is included. A small part of that, the Fermi level's rise within its bands, was worked out from its levels outside the program. Here t counts from 0.57 Å above the electrode's highest atom. Our DFT code's own output counts t from the input's dielectric_boundary, midway between the two sides, and lacks that small part, so it prints another value.", "with_relaxed_ions": {"method": "r²SCAN+rVV10, on 5×3 k-points with 0.15 eV of Gaussian smearing. A charged sheet over the film draws in 3×10¹² electrons per cm², and the values come from a straight line through the potential's change in the film. The ions relax in its field, at 0 K, with the film free along its normal and in shear but clamped in its plane. Constant forces cancel those that the first relaxation left.", "program": "Our DFT code (PAW, 500 eV)", "known_error": "The permittivity was a median of 4% from measurements at room temperature, on 39 crystals, but four of the five measured above 30 came out 18 to 110% too high. The inverse capacitance failed its check, and in trials on about 40 stacks a thicker film, a tighter relaxation or an electrode's finer k-mesh moved it by up to 0.8 m²/F, but for one that then fell into another structure.", "warnings": ["Some of these results are doubtful; see the notes after them."], "why_null": "The film is too thin or uneven for one permittivity, which varies by 19% in its middle.", "errors_from_the_lines_bend_and_any_leak_alone": {"permittivity": 10.0, "inverse_capacitance_m2_per_F": 0.4}, "static_permittivity": null, "inverse_interface_capacitance_m2_per_F": 1.7, "added_oxide_thickness_A": 0.6, "notes_on_the_results": {"warnings": ["The gate stack's results may be inaccurate because the permittivity varies by 19.1% near the middle of the film. Use a thicker film of one material.", "So high a permittivity rests on a soft mode, and is very sensitive to the lattice and the temperature."]}}, "with_frozen_ions": {"method": "r²SCAN+rVV10, on 5×3 k-points with 0.15 eV of Gaussian smearing. A charged sheet over the film draws in 3×10¹² electrons per cm², and the values come from a straight line through the potential's change in the film. The ions are frozen.", "program": "Our DFT code (PAW, 500 eV)", "known_error": "The permittivity was 5% too high on average, against 36 measured crystals. This inverse capacitance wasn't compared with measurements. A k-mesh twice as fine moved it by up to 0.3 m²/F on ten electrodes. VASP repeated it within 0.5 on five of the six stacks that had a value in both codes.", "errors_from_the_lines_bend_and_any_leak_alone": {"permittivity": 0.04, "inverse_capacitance_m2_per_F": 0.2}, "electronic_permittivity": 4.93, "inverse_interface_capacitance_m2_per_F": 3.9, "added_oxide_thickness_A": 1.4}, "bulk_crystal": {"method": "The dielectric response of the film's bulk crystal in r²SCAN+rVV10, along the film's normal, at 0 K and in a fixed cell", "program": "our DFT code", "known_error": "Against measurements, the electronic value was 5% too high on average (41 crystals). The static one was a median of 5% off (43), but up to 60% too high where a mode is soft, and over three times too high in rutile.", "pressure_at_this_lattice_GPa": 1.4, "static_permittivity": 31.9, "electronic_permittivity": 4.93}, "structure": {"about": "As relaxed above. The first 108 atoms are the film's.", "cell_in_the_plane_A": [[0.0, 5.038], [-10.687, 0.0]], "symbols": "Hf O O Hf O O Hf O O Hf O O Hf O O Hf O O Hf O O Hf O O Hf O O Hf O O Hf O O Hf O O Hf O O Hf O O Hf O O Hf O O Hf O O Hf O O Hf O O Hf O O Hf O O Hf O O Hf O O Hf O O Hf O O Hf O O Hf O O Hf O O Hf O O Hf O O Hf O O Hf O O Hf O O Hf O O Hf O O Hf O O O Mo O O Mo O O Mo O O Mo O O Mo O O Mo O O Mo O O Mo O O Mo O O Mo O O Mo O O Mo O O Mo O O Mo O O Mo O O Mo O O Mo O O Mo O O Mo O O Mo O", "positions_A": "-5.24 1.83 39.11; -7.02 3.11 39.39; -3.46 0.70 39.45; -3.46 4.41 37.84; -5.24 0.51 37.59; -5.24 3.07 37.53; -5.24 2.36 35.55; -3.46 3.87 35.77; -7.03 1.36 35.63; -7.02 -0.10 34.00; -5.25 0.96 33.87; -5.23 3.50 33.89; -5.24 2.51 32.04; -7.03 4.01 32.13; -3.47 1.47 32.10; -7.01 0.02 30.32; -5.21 1.08 30.26; -5.28 3.58 30.30; -5.22 2.55 28.47; -6.99 4.02 28.47; -7.04 1.51 28.56; -7.04 0.03 26.72; -5.30 1.09 26.78; -5.20 3.63 26.64; -5.24 2.53 24.93; -7.12 4.04 24.88; -7.02 1.50 24.88; -6.99 -0.01 23.06; -5.19 1.02 23.16; -5.23 3.61 23.16; -5.12 2.39 21.49; -6.98 3.85 21.25; -6.95 1.43 21.46; -6.85 0.08 19.61; -5.00 0.90 20.09; -5.25 3.74 18.62; -1.68 1.83 39.11; -3.46 3.11 39.39; -10.59 0.70 39.45; -10.59 4.41 37.84; -1.68 0.51 37.59; -1.68 3.07 37.53; -1.68 2.37 35.54; -10.59 3.87 35.77; -3.46 1.37 35.60; -3.46 -0.08 33.98; -1.68 0.97 33.86; -1.68 3.51 33.89; -1.69 2.49 32.05; -3.46 3.99 32.10; 0.10 1.48 32.08; -3.46 -0.01 30.32; -1.69 1.06 30.31; -1.68 3.58 30.29; -1.68 2.56 28.49; -3.52 4.03 28.52; -3.42 1.50 28.43; -3.43 0.05 26.67; -1.61 1.13 26.64; -1.72 3.64 26.76; -1.69 2.54 24.91; -3.28 4.05 24.80; -3.52 1.58 25.15; -3.36 -0.07 22.94; -1.71 0.94 23.59; -1.45 3.63 22.74; -1.74 2.66 20.89; -3.58 3.96 21.06; -3.26 1.70 21.88; -3.56 4.90 19.12; -1.88 0.79 19.99; -2.22 3.31 18.84; -8.80 1.83 39.11; -10.58 3.11 39.39; -7.02 0.70 39.45; -7.02 4.41 37.84; -8.81 0.51 37.59; -8.80 3.07 37.53; -8.80 2.36 35.55; -7.02 3.86 35.77; -10.58 1.37 35.61; 0.11 -0.09 33.99; -8.79 0.97 33.85; -8.81 3.50 33.90; -8.79 2.50 32.04; 0.11 3.99 32.11; -7.01 1.48 32.03; 0.10 0.01 30.35; -8.82 1.06 30.31; -8.77 3.59 30.29; -8.80 2.54 28.50; 0.12 4.03 28.52; 0.09 1.50 28.51; 0.12 0.03 26.75; -8.79 1.10 26.72; -8.82 3.60 26.71; -8.77 2.59 24.89; 0.03 3.99 24.96; 0.21 1.49 24.89; 0.07 0.12 23.26; -8.77 1.13 23.08; -8.98 3.65 23.02; -8.80 2.39 21.38; 0.23 3.61 20.27; -0.03 1.37 21.42; 0.07 0.40 19.43; -8.73 0.83 20.02; -7.94 3.81 18.44; -4.04 2.58 6.00; -2.70 2.46 7.36; -4.04 1.30 8.24; -2.70 3.90 8.53; -4.16 4.96 9.71; -2.70 0.95 10.67; -4.02 3.56 11.00; -2.80 2.40 12.07; -3.97 1.28 13.21; -2.69 3.78 13.45; -3.84 4.94 14.63; -2.56 1.13 15.52; -3.82 3.58 16.16; -2.33 2.39 16.99; -3.86 1.34 17.78; -6.71 2.58 6.00; -5.37 2.46 7.36; -6.71 1.30 8.24; -5.37 3.90 8.53; -6.57 4.94 9.77; -5.35 1.06 10.80; -6.63 3.48 11.07; -5.20 2.47 12.20; -6.68 1.43 13.11; -5.26 3.92 13.57; -6.73 5.04 14.51; -5.30 1.05 15.55; -6.57 3.66 15.94; -5.37 2.49 17.00; -6.63 1.36 18.04; -9.38 2.58 6.00; -8.05 2.46 7.36; -9.38 1.30 8.24; -8.04 3.90 8.53; -9.50 4.96 9.70; -8.04 0.96 10.67; -9.36 3.56 10.98; -8.11 2.43 12.05; -9.28 1.31 13.18; -7.94 3.84 13.40; -9.10 4.93 14.53; -7.97 1.09 15.64; -9.23 3.52 15.93; -7.80 2.61 17.06; -9.47 1.73 17.92; -1.37 2.58 6.00; -0.03 2.46 7.36; -1.36 1.30 8.24; -0.03 3.90 8.53; -1.23 4.93 9.76; 0.00 1.06 10.78; -1.30 3.47 11.08; 0.15 2.46 12.16; -1.35 1.37 13.06; 0.08 3.91 13.51; -1.45 4.96 14.40; 0.03 0.94 15.31; -1.23 3.63 15.90; 0.00 2.25 16.59; -1.05 0.92 17.69"}, "notes_on_the_results": {"warnings": ["In the film's middle, bonds have changed by 0.11 Å rms and the spacing by +0.7%. So it is no longer quite the named crystal."]}, "run_times": ["structure search with the learned potential PET-MAD and D3 (168 atoms): 459 s on 16 vCPUs (AMD EPYC).", "r²SCAN+rVV10 relaxation of the stack in our DFT code (168 atoms): 836 s on 32 vCPUs (AMD EPYC).", "r²SCAN+rVV10 gating of the stack with frozen ions in our DFT code (168 atoms): 699 s on 32 vCPUs (AMD EPYC).", "r²SCAN+rVV10 gating of the stack with relaxed ions in our DFT code (168 atoms): 2,653 s on 60 vCPUs (Intel Xeon).", "r²SCAN+rVV10 dielectric response of the bulk crystal in our DFT code (3 atoms): 16 s on 16 vCPUs (AMD EPYC)."]}